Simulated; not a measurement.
{"formula": "Sr2AuSn", "space_group": "P4/mmm", "property": "Mössbauer parameters", "of": {"nucleus": "119Sn"}, "method": {"name": "r²SCAN", "program": "dft", "known_error": "In our tests its isomer shifts missed 27 measured ones by 0.12 mm/s on average, and its splittings were typically a quarter off, and too large for tin(II)."}, "notes": ["The parameters are for atoms at rest. Velocities are for the γ ray of 23.87 keV. The splitting has the sign of eQVzz, for the excited level's tabulated quadrupole moment Q of −132 mb (Stone, IAEA, INDC(NDS)-0833, 2021).", "The isomer shift is against CaSnO₃ or SnO₂, from the density at the nucleus by a straight line that is fitted to the measured shifts of 27 sites. How well it ranks similar crystals hasn't been tested.", "Spin–orbit coupling is left out, which can move the gradients at and beside Au and Sn. In our tests it moved some heavy elements' by next to nothing, and Bi's in Bi₂Se₃ by over half."], "values": {"sites": {"Sn": {"isomer_shift_mm_per_s": 2.16, "quadrupole_splitting_mm_per_s": -1.58, "Vzz_1e21_V_per_m2": 19.1, "asymmetry": 0, "Vzz_axis": "along c (towards a neighbouring Sn)"}}}, "structure": {"cell": {"a": 5.693, "c": 3.777}, "sites": [["Sr", "2e", 0, 0.5, 0.5], ["Au", "1a", 0, 0, 0], ["Sn", "1c", 0.5, 0.5, 0]], "relaxed_in": "r²SCAN", "starting_structure": "a calculated one from the Alexandria database"}, "ground_state": {"method": "r²SCAN", "program": "dft", "energy_above_hull_meV_per_atom": 85, "magnetic_order": "none"}, "notes_on_the_results": {"notes": ["By Löwdin's projections, Sn's valence shell holds 1.37 s and 3.04 p electrons, of which the p orbital along the axis of Vzz holds 0.84 electrons, and the two across it 1.10 each on average. These counts move charge from anions to cations, so they compare only between sites with like neighbours, and to about 0.03 electron. In our tests such counts followed large changes of a gradient, but not always those of about 10%. In a few test crystals an s electron was worth about +3.6 mm/s of shift, and a p electron −0.4."]}, "run_times": {"this_property": ["r²SCAN single point with electric field gradients (4 atoms, 8,000 k-points): 24 s on 16 vCPUs (Intel Xeon).", "r²SCAN single point with electric field gradients (4 atoms, 3,000 k-points): 55 s on 4 vCPUs (Intel Xeon).", "r²SCAN single point (4 atoms, 1,764 k-points): 53 s on 4 vCPUs (Intel Xeon).", "Together these used 14 vCPU-minutes."]}}